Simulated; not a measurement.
{"formula": "LaScO3", "space_group": "Pnma", "property": "barrier to an ion's migration", "of": {"ion": "O", "charge": -2, "mechanism": "vacancy", "path": "the easiest that leads in all three directions"}, "method": {"name": "r²SCAN in a supercell, on paths from nudged elastic bands in the learned potential PET-MAD", "program": "The DFT code, with UPET 0.3.1 and ASE 3.30 for the paths", "known_error": "For doubly charged ions in crystals without moments we have compared only four barriers with measurements, which plain r²SCAN missed by 0.1 to 0.3 eV, three of them too low."}, "notes": ["The barrier is the least energy, above the lowest form of one isolated vacancy, at which the hops that were found join into one network in three directions. The energy to make the vacancy, its binding to other defects, and zero-point motion are left out.", "The supercell has 80 atoms and repeats every 11.4 Å, with the crystal's lattice held. The vacancy is made by removing O²⁻, against a uniform background charge, so no polaron goes with it.", "The potential's own values and the size corrections come from structures that the learned potential PET-MAD relaxed and DFT didn't. The potential was trained on r²SCAN, and has no notion of charge.", "Each energy has its own size correction, for the strain between the defect and its periodic copies, which the potential finds in a cell of 320 atoms. By a sum over point charges, the charge's interaction with its copies makes the barrier too high by about 0.4 eV divided by the static permittivity, which wasn't calculated.", "An element's sites are numbered in the order in which the structure lists them.", "Fixed settings of the search for hops, unless a run says otherwise: BFGS relaxes the defect's forms to 0.015 eV/Å or for 150 steps, whichever comes first. A band starts with 5 to 9 images between its ends, and has springs of 1 eV/Å² and the improved tangent. FIRE moves it to 0.3 eV/Å or for 25 steps, and then, with its top image climbing and looser limits for the others, to 0.04 eV/Å or for 80 steps. A band that passes a resting place is split there. A top image that hasn't settled is then moved on its own, by BFGS. A hop is given up if its ends relax to other places, if over 0.12 eV/Å is left on its top image, or if an atom jumps over 2.2 Å between images. In a larger cell BFGS relaxes each form and saddle to 0.01 eV/Å or for 110 steps, with a saddle kept from moving along its band. Any band still running 120 minutes into the search is stopped, and so is any relaxation at 180 minutes.", "Fixed settings of DFT's correction of a hop: it takes up to 10 quasi-Newton steps, which start from the potential's force constants and move no atom over 0.2 Å. They end once the next is predicted to change the energy by under 0.02 eV, or 0.06 after the last that is allowed, and that change is added. A saddle whose first forces reach 0.15 eV/Å (rms) is also tested by a step off it, if any step is left.", "The remaining notes are on the crystal's structure and ground state.", "The gap in r²SCAN is typically 20 to 30% too narrow, by our tests."], "caution": "Some of these results are doubtful; see the notes after them.", "structure": {"cell": {"a": 5.796, "b": 8.097, "c": 5.678}, "sites": [["La", "4c", 0.0438, 0.25, 0.4891], ["Sc", "4a", 0, 0, 0], ["O", "4c", 0.4679, 0.25, 0.598], ["O", "8d", 0.2042, 0.5522, 0.7043]], "relaxed_in": "r²SCAN", "starting_structure": "a measured one from the Crystallography Open Database"}, "values": {"barrier_in_all_three_directions_eV": 0.57, "hops_calculated_in_DFT": [{"between": "O1 and O2", "length_Å": 2.93, "direction": "along ⟨112⟩", "saddle_above_the_lowest_form_eV": 0.52}, {"between": "O1 and O2", "length_Å": 2.95, "saddle_above_the_lowest_form_eV": 0.54}, {"between": "O2 and O2", "length_Å": 2.94, "direction": "in the ac plane", "saddle_above_the_lowest_form_eV": 0.57}], "energy_above_the_lowest_form_eV": {"O1": 0.0, "O2": 0.0}, "neighbours_of_the_moving_ion": {"at_the_limiting_saddle": "1 Sc at 1.99 Å and 2 La at 2.27 to 2.45 Å", "nearest_other_atom_there": "O at 2.74 Å", "nearest_Sc_there_had_they_not_moved": "1.84 Å", "nearest_Sc_when_it_is_on_its_lattice_site": "2 at 2.10 Å"}, "size_correction_in_the_barrier_eV": -0.01, "by_the_learned_potential_alone": {"barrier_in_all_three_directions_eV": 0.7, "energies_along_the_limiting_hop_without_size_correction_eV": [0.05, 0.17, 0.41, 0.71, 0.52, 0.16, 0.06], "limiting_hop_bows_by_Å": 0.4}}, "ground_state": {"method": "r²SCAN", "program": "dft", "energy_above_hull_meV_per_atom": 0, "magnetic_order": "none"}, "notes_on_the_results": {"notes": ["As the potential relaxes it, without DFT, the vacancy is lowest at O1. It is 0.03 eV higher at O2.", "On the potential's vacancy and saddle, r²SCAN found forces of 0.12 eV/Å (rms). Relaxing them in r²SCAN moved atoms by up to 0.09 Å. That took 1 step for the vacancy and 1 step for the saddle.", "The easiest path, which crosses the crystal in the bc plane, takes 0.54 eV, by a calculation that rests partly on structures which only the potential relaxed.", "In the supercell the potential has 0.72 eV for the saddle that limits its own easiest path, and on the same structures, with no atom moved, a second potential, PET-OMat, has 0.75 eV.", "The search follows a limited number of forms and hops, and can miss a lower path. Of 13 candidate hops, 8 were followed to a saddle."]}, "run_times": {"this_property": ["The learned potential PET-MAD, relaxations and nudged elastic bands for a vacancy's hops (79 atoms, at least 8 paths, minima and saddles relaxed again with 319 atoms): 39 min on 16 vCPUs (AMD EPYC).", "The learned potential PET-MAD, finite-difference Hessian to precondition DFT's steps, 5 runs (79 atoms): 55 to 63 s each on 4 vCPUs (AMD EPYC), summing to 5.0 min.", "r²SCAN single point, 12 runs (79 atoms, 1 k-point, charged cell): 21 to 31 s each on 4 vCPUs (AMD EPYC), summing to 4.9 min.", "Together these used 11 vCPU-hours."]}}